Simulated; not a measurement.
{"formula": "AgMgPuCl6", "space_group": "P-31c", "property": "orbital make-up of the electronic states", "method": {"name": "r²SCAN+U (U = 1 eV on Pu), with Löwdin's projections of the states", "program": "dft", "known_error": "We haven't tested it with a U on an f shell, and without a U another choice of orbitals often changes a share by 10 to 60% of itself, and typically moves a centre by 0.1 eV, or by 0.3 for an early metal's d and 0.7 for a metal's p."}, "notes": ["The DFT code projects the states on free atoms' orbitals, made orthogonal by Löwdin's method, and our own script averages over energy, so counts and shares are approximate.", "A shell's centre is the mean energy of the middle 80% of its filled states, over all its element's atoms, and its marks are the means around their 10% and 90% points. Its count includes its share of the bonds, so a formally empty shell has one too.", "Energies are from the valence-band top, and states are counted down to −12 eV, or −17 for Pu 6d and Cl 3p. A shell may have gaps between its marks, so its centre is a mean and needn't be a level. Weight in a distant band can pull a mark far out, and the centre too.", "The U lowers the filled states of the shell that it acts on and raises the empty ones, so these figures depend on its size.", "In reality the 5f states of Pu are much changed by spin–orbit coupling and by correlation, which are left out, so their figures are only a rough guide.", "The shares of the highest filled and the lowest empty state are means over any states that are degenerate with them. Those within 0.3 eV can differ, since a flatter band nearby can outweigh that state.", "The rest of the states lies in shells that aren't named, such as most elements' outer s, or in no orbital, as between the atoms. Most metals' empty p shells aren't projected on, so their neighbours' counts and shares take in part of that weight.", "The d shell of Pu is wide enough to take in part of the neighbours' states, so its weight in the filled states can be too high.", "The remaining notes are on the crystal's structure and ground state.", "r²SCAN+U can choose the wrong magnetic order, or give one to a crystal that really has none."], "caution": "The crystal's structure or ground state is in some doubt; see the notes after the results.", "values": {"filled_shells": {"Ag 4d": {"electrons_per_atom": 9.9, "centre_eV": -1.94, "lower_mark_eV": -3.6, "upper_mark_eV": -0.9}, "Pu 6d": {"electrons_per_atom": 1.8, "centre_eV": null, "lower_mark_eV": null, "upper_mark_eV": -2.2}, "Pu 5f": {"electrons_per_atom": 5.2, "centre_eV": -0.59, "lower_mark_eV": -2.2, "upper_mark_eV": -0.1}, "Cl 3p": {"electrons_per_atom": 5.5, "centre_eV": -2.96, "lower_mark_eV": -4.3, "upper_mark_eV": -1.6}}, "shares_within_0.3_eV_of_the_valence_band_top_percent": {"Pu 5f": 89, "Cl 3p": 8, "Ag 4d": 2, "the rest": 1}, "shares_within_0.3_eV_of_the_conduction_band_bottom_percent": {"Pu 5f": 92, "Cl 3p": 6, "the rest": 2}, "shares_of_the_highest_filled_state_percent": {"Pu 5f": 77, "Cl 3p": 16, "Ag 4d": 6, "the rest": 1}, "shares_of_the_lowest_empty_state_percent": {"Pu 5f": 94, "Cl 3p": 4, "the rest": 3}, "other_spins_edge_below_the_valence_band_top_eV": 0.7, "other_spins_edge_above_the_conduction_band_bottom_eV": 1.43, "top_and_bottom_have_opposite_spins": false}, "structure": {"cell": {"a": 6.72, "c": 11.866}, "sites": [["Ag", "2b", 0, 0, 0], ["Mg", "2c", "1/3", "2/3", 0.25], ["Pu", "2d", "2/3", "1/3", 0.25], ["Cl", "12i", 0.0256, 0.3598, 0.1289]], "relaxed_in": "r²SCAN+U (U = 1 eV on Pu)", "starting_structure": "a calculated one from the Alexandria database"}, "ground_state": {"method": "r²SCAN+U", "program": "dft", "energy_above_hull_meV_per_atom": 40, "magnetic_order": "ferromagnetic", "kind_of_order_is_decided_in_this_method": false}, "notes_on_the_results": {"notes": ["Part of Pu 6d lies far down, among the s bands, which pull its lower mark down to −15.1 eV, and can pull its centre too, which comes out at −6.29 eV, so neither is given as a value.", "The remaining notes are on the crystal's structure and ground state.", "The ground state's moments on plutonium are the spins alone, without the orbital moments that spin–orbit coupling brings. The real moments on plutonium, and their order, may be quite different, or they may vanish.", "The magnetic order is undecided, since the lowest states are too close to rank with confidence.", "An order of the f orbitals strains the crystal by up to 0.5%, which is averaged out in the structure that is given.", "The electrons with a U may settle in several states, and this is the lowest that a search found in this cell."]}, "run_times": {"this_property": ["r²SCAN+U single point with density of states (18 atoms, 75 k-points, 500-point k-mesh for the density of states, spin-polarised): 91 s on 16 vCPUs (AMD EPYC)."]}}